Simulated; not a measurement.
{"formula": "CaZrSiO5", "space_group": "C2/c", "property": "spin–orbit splittings at the band edges", "method": {"name": "r²SCAN with spin–orbit coupling", "program": "dft", "known_error": "In our tests on 11 semiconductors with no atom heavier than tellurium, r²SCAN's split-off energies were typically 5% under the measured ones (in Carrier and Wei, arXiv:cond-mat/0403409), while its gaps are usually too narrow, and its spin splittings have had only one test against measurement (Sakano et al., arXiv:1205.3005)."}, "notes": ["The bands, and so the gap, were made self-consistent with spin–orbit coupling, with no atom moved.", "The crystal has an inversion, which with time reversal keeps every level twofold, so no band's spins are split.", "Coordinates of k are in the reciprocal axes of the conventional cell.", "The remaining notes are on the crystal's structure and ground state.", "The gap in r²SCAN is typically 20 to 30% too narrow, by our tests."], "values": {"r²SCAN_gap_without_the_coupling_eV": 5.09, "r²SCAN_gap_with_the_coupling_eV": 5.09, "valence_top_at": "zone-boundary point k = (0, 1, 0)", "conduction_bottom_at": "Γ", "valence_spin_splitting_meV": 0, "valence_spin_splitting_coefficient_α_eV_Å": 0, "conduction_spin_splitting_meV": 0, "conduction_spin_splitting_coefficient_α_eV_Å": 0}, "structure": {"cell": {"a": 6.745, "b": 8.947, "c": 7.383, "beta": 113.17}, "sites": [["Ca", "4e", 0, 0.3353, 0.25], ["Zr", "4a", 0, 0, 0], ["Si", "4e", 0, 0.6792, 0.25], ["O", "4e", 0, 0.0881, 0.25], ["O", "8f", 0.1081, 0.2147, 0.6318], ["O", "8f", 0.1734, 0.4343, 0.9072]], "relaxed_in": "r²SCAN", "starting_structure": "a calculated one from the Alexandria database"}, "ground_state": {"method": "r²SCAN", "program": "dft", "energy_above_hull_meV_per_atom": 21, "magnetic_order": "none"}, "notes_on_the_results": {"notes": ["Without the coupling, neither edge is a threefold level that lies clear of the other bands, so no split-off energy is given."]}, "run_times": {"this_property": ["r²SCAN+SOC single point with band energies (16 atoms, 45 k-points, with a search for the band edges over many further k-points): 19 s on 16 vCPUs (AMD EPYC)."]}}